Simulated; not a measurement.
{"formula": "SnO2", "space_group": "P4_2/mnm", "property": "a calculation that gave no result", "of": {"calculation": "a search for hops in a learned potential", "settings": {"ion": "O", "by": "interstitial"}}, "method": {"name": "a search for hops in a learned potential, for the crystal as relaxed in r²SCAN", "program": "UPET 0.3.1, and the DFT code"}, "notes": ["The remaining notes are on the crystal's structure and ground state.", "The gap of an oxide of Zn, Cd, In or tetravalent Sn in r²SCAN is often half the real one."], "structure": {"cell": {"a": 4.76, "c": 3.201}, "sites": [["Sn", "2a", 0, 0, 0], ["O", "4f", 0.3059, 0.3059, 0]], "relaxed_in": "r²SCAN", "starting_structure": "a measured one from the Crystallography Open Database"}, "ground_state": {"method": "r²SCAN", "program": "dft", "energy_above_hull_meV_per_atom": 0, "magnetic_order": "none"}, "notes_on_the_results": {"notes": ["No barrier is given for interstitial O, since the search in the learned potential failed to reach the saddle of a hop that may decide the barrier, and a second search, in PET-OMat, gave no sound path either. So DFT had no sound path to calculate. The search ran in the learned potential PET-MAD, in a supercell of 48 atoms that repeats every 9.3 Å, with the crystal's lattice held. The interstitial and its saddles were then relaxed again in a cell of 288 atoms (15.9 Å), whose energies are given. The potential has no notion of charge. The interstitial is at (0.20, 0.38, 0.14), with 2 Sn at 2.03 to 2.21 Å and 1 O at 1.49 Å. Energies are counted from the interstitial's lowest form. The lowest hops are one in which 2 atoms move together, by 0.76 and 0.76 Å, with its saddle at 0.36 eV; another in which 2 atoms move together, by 0.76 and 0.76 Å, at 0.78 eV; one in which 2 atoms move together, by 2.40 and 0.76 Å, at 1.11 eV; one in which 2 atoms move together, by 2.32 and 0.76 Å, at 1.16 eV. Of 32 candidate hops, 18 were followed to a saddle, and 14 of those proved to be several hops in a row. As the potential relaxes them, without DFT, the hops that it followed to a saddle cross the crystal in all three directions at 1.11 eV, which is at best an upper limit. That figure doesn't count as a value. Halfway along, and roughly relaxed by the potential in the smaller cell, 2 hops whose saddles weren't reached lie at 0.01 eV and 0.34 eV. The search broke down there, so that is no result. Every barrier, place, length and energy here, but the perfect crystal's, comes from structures that the learned potential relaxed and DFT didn't. Fixed settings of the search for hops, unless a run says otherwise: BFGS relaxes the defect's forms to 0.015 eV/Å or for 150 steps, whichever comes first. A band starts with 5 to 9 images between its ends, and has springs of 1 eV/Å² and the improved tangent. FIRE moves it to 0.3 eV/Å or for 25 steps, and then, with its top image climbing and looser limits for the others, to 0.04 eV/Å or for 80 steps. A band that passes a resting place is split there. A top image that hasn't settled is then moved on its own, by BFGS. A hop is given up if its ends relax to other places, if over 0.12 eV/Å is left on its top image, or if an atom jumps over 2.2 Å between images. In a larger cell BFGS relaxes each form and saddle to 0.01 eV/Å or for 110 steps, with a saddle kept from moving along its band. Any band still running 120 minutes into the search is stopped, and so is any relaxation at 180 minutes. Within one search, any second potential only recalculates the energies, with no atom moved, and its figures aren't given here."]}, "run_times": {"this_calculation": ["The learned potential PET-MAD, relaxations and nudged elastic bands for an interstitial's hops (49 atoms, at least 18 paths, minima and saddles relaxed again with 289 atoms): 62 min on 16 vCPUs (AMD EPYC).", "The learned potential PET-OMat, relaxations and nudged elastic bands for an interstitial's hops (49 atoms, at least 13 paths, minima and saddles relaxed again with 289 atoms): 20 min on 16 vCPUs (AMD EPYC).", "Together these used 22 vCPU-hours."]}}